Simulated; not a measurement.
{"fragment": "Al(CH2CHCH2)Cl", "formula": "AlC3H5Cl", "face": "CoAl(110)", "about": "Part of a network of reactions for the thermal atomic layer deposition of CoAl on itself. The slab was cut from the crystal at rev-vdW-DF2's lattice (a = 2.839 Å), and is 6.2 Å thick, with its lowest 50% of atoms held and Al and Co outermost. It's the face that NiAl and RhAl have lowest in rev-vdW-DF2, and its surface energy is 5% above that of CoAl's own lowest, (210), at the middle of the film's range of chemical potentials. In rev-vdW-DF2's tests of this slab with Cl, CO and an adatom, a finer k-mesh than the energies' moved an energy of adsorption by up to 0.02 eV (0.8%), a wider cell (where the site was the same) by 0.006 eV (0.3%), and more held layers by 0.04 eV (1.9%), where the percentages are of those energies' mean size. The clean slab has no moment in rev-vdW-DF2, but r²SCAN+rVV10 has a magnetic state that is 41 meV an atom lower, which isn't used.", "method": "Plane-wave PAW DFT. rev-vdW-DF2 made the structures and vibrations, from starts that learned potentials proposed, and r²SCAN+rVV10, optB88-vdW and RPBE are single points on those structures. optB88-vdW is close kin to rev-vdW-DF2, so their agreement shows little, and RPBE has no dispersion, so it binds large fragments too weakly. A star marks what is adsorbed. Each fragment is alone in its cell on a clean face, where a film that grows is crowded and rough. Energies are electronic, with no zero-point energy unless they say so. The slab is Al32Co32, with its lowest 32 atoms held, in a cell of 0.91 nm² by 22.5 Å, with a dipole correction. Its k-mesh is 2×2 shifted for structures and 3×3 shifted for energies, which are extrapolated from a Gaussian smearing of 0.2 eV. Each energy had a search for lower electronic states. rev-vdW-DF2's also tested for a magnet, and the other methods have spin only where it found one. Free molecules and solids were relaxed in rev-vdW-DF2 too, in cells and meshes of their own, and each method has one cutoff for them and the slab. Atoms count as bonded within 1.22 times the sum of their covalent radii plus 0.1 Å, and hollows of different stacking aren't told apart. Wavenumbers are with the slab held still, so by the reduced mass the stretch of a bond to one of its atoms is too low, by up to about half where that atom is much the lighter.", "search": "The learned potential PET-MAD relaxed 112 starts, which were made by docking it at random sites. It then tried 96 changes to the lowest. Another learned potential relaxed 144 more starts. DFT relaxed 5 of the proposed structures.", "known_errors": ["Against 9 binding energies of H, O and small molecules on Ru, Rh and Ir, derived from measurements, the mean absolute error was 0.33 eV (29% of the mean size) in rev-vdW-DF2, 0.49 (43%) in r²SCAN+rVV10, 0.33 (29%) in optB88-vdW and 0.29 (25%) in RPBE. In rev-vdW-DF2, all of them were too strong. RPBE's error is mostly that of NH₃ and two alkanes, which it binds too weakly or not at all. In rev-vdW-DF2, 7 differences between them of over 0.2 eV (0.61 on average) were 25% off, and 100% had the right sign. So rev-vdW-DF2 missed our pass mark (0.2 eV and 25%, with differences under 50% off and 85% right in sign). Trends between faces are barely tested. No measured case had a halogen, a precursor or a large ligand, or was on Mo or a compound.", "In all 26 whole reactions that were checked against tabulated enthalpies (of metal halides, carbonyls and RuO₄), all four methods put the way from the gaseous precursor to the film too far uphill, by a mean 1.6 to 1.9 eV a molecule (47% to 57% of the mean size). Their spread doesn't show this error, and how it's shared among the steps is unknown.", "A random 75 early fragments were searched again, about three times as hard and from another seed. In rev-vdW-DF2 that found a state over 0.1 eV lower (3% of a mean formation energy) in 6 of them, by at most 0.8 eV. The larger ones among them had had about 50 to 65 starts on PET-MAD, where later ones have 112."], "first_starts_that_became_something_else_on_PET-MAD": {"Al(CH2CHCH2)* + Cl*": 17, "AlCl* + CH2CHCH2*": 8, "Al(CH2CHCH)Cl* + H*": 2, "AlH(CH2CHCH)Cl*": 1}, "formation_energy_eV": {"reaction": "Al(solid) + 3 CH4(g) + HCl(g) → Al(CH2CHCH2)Cl* + 4 H2(g)", "rev-vdW-DF2": -0.39, "r²SCAN+rVV10": -0.41, "optB88-vdW": -0.43, "RPBE": 1.1, "range": "1.53 eV, 263% of their mean size (0.04 eV without RPBE)", "signs": "differ, but only by RPBE's"}, "in_rev-vdW-DF2": {"bonded": "Al to 2 Al and 2 Co; C to 1 Co (×3)", "bonds_to_the_slab_Å": {"Al1–Co(s)": [2.25, 2.42], "Al1–Al(s)": [2.79, 2.81], "C2–Co(s)": [2.05], "C5–Co(s)": [2.11], "C7–Co(s)": [2.13]}, "own_bonds_Å": {"C2–C5": 1.43, "Al1–C7": 2.4, "C5–C7": 1.49, "Al1–Cl10": 2.12}, "bader_charge_e": 0.24, "bader_charges_e": {"Al1": 1.72, "C2": -0.2, "C5": -0.18, "C7": -0.36, "Cl10": -0.81}, "work_function_eV": {"clean": 5.0, "with_it": 4.88}, "d_band_centre_of_the_bonded_atoms_when_clean_eV": -0.72, "largest_move_of_a_slab_atom_Å": 0.29, "wavenumbers_cm-1": "37 65 97 116 142 158 184 223 311 367 420 487 545 676 742 894 897 941 1032 1107 1157 1204 1333 1400 1429 2885 2933 2956 2970 3050", "poses_and_their_eV_above_it_on_the_structures_mesh": [["Al to 2 Al and 2 Co; C to 1 Co (×3)", 0.0], ["Al to 2 Al and 2 Co; C to 1 Co; C to 1 Al and 2 Co; H to 1 Co; C to 1 Al", 0.07], ["Al to 2 Al and 1 Co; C to 1 Al and 2 Co; H to 1 Co; C to 1 Co", 0.1], ["Al to 2 Al and 2 Co; C to 1 Al and 2 Co; H to 1 Co; C to 1 Co", 0.11], ["Al to 2 Al and 2 Co; C to 1 Co (×2)", 0.21]], "structure_Å": "Al1 0.00 0.00 1.77; C2 3.12 3.82 1.97; H3 3.28 4.84 2.33; H4 3.88 3.12 2.35; C5 1.77 3.34 1.88; H6 0.99 4.06 2.17; C7 1.40 1.92 2.12; H8 0.60 1.91 2.88; H9 2.25 1.35 2.53; Cl10 -0.15 -0.46 3.84; Al(s) -1.54 1.46 -0.07; Al(s) 1.84 -0.94 -0.09; Co(s) 0.99 1.43 0.09; Co(s) -0.66 -0.89 -0.18; Co(s) 2.60 3.73 -0.02"}, "run_times": ["a search for a fragment's poses with the learned potential PET-MAD (74 atoms): 831 s on 16 vCPUs (AMD EPYC).", "relaxations with a learned potential, and not DFT (74 atoms): 15 s on one shared H100.", "rev-vdW-DF2 relaxation of a slab, 6 runs (64 to 74 atoms): 17 to 105 s each on 16 vCPUs (AMD EPYC).", "rev-vdW-DF2 single point on a slab, with a search for lower electronic states, 4 runs (64 to 74 atoms): 11 to 563 s each on 16 vCPUs (AMD EPYC).", "r²SCAN+rVV10 single point on a slab, with a search for lower electronic states, 2 runs (64 to 74 atoms): 62 to 119 s each on 16 vCPUs (AMD EPYC).", "optB88-vdW single point on a slab, with a search for lower electronic states, 2 runs (64 to 74 atoms): 23 to 49 s each on 16 vCPUs (AMD EPYC).", "RPBE single point on a slab, with a search for lower electronic states, 2 runs (64 to 74 atoms): 15 to 42 s each on 16 vCPUs (AMD EPYC).", "rev-vdW-DF2 force constants of an adsorbate by finite differences in the DFT code, 2 runs (74 atoms): 234 to 335 s each on 16 vCPUs (AMD EPYC)."]}